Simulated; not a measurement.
{"formula": "Ti6Bi2N", "space_group": "P-3m1", "property": "electric field gradients and quadrupole couplings", "method": {"name": "r²SCAN", "program": "dft", "known_error": "In our tests on 74 crystals, none a known magnet or with a U, 83 quadrupole couplings lay typically 10% from the measured ones, but small ones can be far off, and in four salts with nearly degenerate d orbitals Fe's Mössbauer splittings were mostly 1.6 to 3 times too large."}, "notes": ["The gradients are for atoms at rest. Vzz is the tensor's principal value of largest size. A coupling is the size of eQVzz/h, for the isotope's tabulated quadrupole moment Q (Stone, IAEA, INDC(NDS)-0833, 2021, and for Bi arXiv:2503.19488). The gradients are calculated with harder PAW data than usual, which can change the gradients at elements other than Bi by about a tenth.", "Spin–orbit coupling is left out, which can move the gradients at and beside Bi. In our tests it moved some heavy elements' by next to nothing, and Bi's in Bi₂Se₃ by over half.", "The gradients are those of the magnetic state, whose order, uneven filling of the orbitals or slight distortion can give a site a gradient or an asymmetry that the structure's symmetry forbids. Where it makes a site's atoms differ, the largest is given. An NQR line leaves out the hyperfine field of that order, which would split it."], "caution": "Some of these results are doubtful; see the notes after them.", "structure": {"cell": {"a": 5.979, "c": 4.877}, "sites": [["Ti", "6i", 0.1587, 0.8413, 0.2614], ["Bi", "2d", "1/3", "2/3", 0.7584], ["N", "1a", 0, 0, 0]], "relaxed_in": "r²SCAN", "starting_structure": "a calculated one from the Alexandria database"}, "values": {"sites": {"Ti": {"Vzz_1e21_V_per_m2": 4.73, "asymmetry": 0.91, "isotope": "49Ti", "quadrupole_coupling_size_MHz": 28.3, "highest_NQR_line_MHz": 5.52}, "Bi": {"Vzz_1e21_V_per_m2": 4.21, "asymmetry": 0.04, "Vzz_axis": "along c", "isotope": "209Bi", "quadrupole_coupling_size_MHz": 42.9, "highest_NQR_line_MHz": 7.15}, "N": {"Vzz_1e21_V_per_m2": -0.64, "asymmetry": 0.09, "isotope": "14N", "quadrupole_coupling_size_MHz": 0.318, "highest_NQR_line_MHz": 0.246}}}, "ground_state": {"method": "r²SCAN", "program": "dft", "energy_above_hull_meV_per_atom": 64, "magnetic_order": "antiferromagnetic", "kind_of_order_is_decided_in_this_method": false}, "notes_on_the_results": {"notes": ["By Löwdin's projections, Bi's p orbital along the axis of Vzz holds 1.32 electrons, and the two across it 1.29 each on average. These counts move charge from anions to cations, so they compare only between sites with like neighbours, and to about 0.03 electron. In our tests an imbalance of under 0.2 electron followed the gradient poorly.", "At Ti and N, a coarser mesh of k-points may change the gradient by up to a quarter, or by 0.04 × 10²¹ V/m² where it is small.", "Where the asymmetry is near 1, Vzz's sign and axis say little.", "The remaining notes are on the crystal's structure and ground state.", "The magnetic order is undecided, since the lowest states are too close to rank with confidence. DFT often gives a metal weak moments that the real one lacks, so this one's may not be real.", "In its magnetic order, a distortion strains the crystal by up to 0.3%, which is averaged out in the structure that is given."]}, "run_times": {"this_property": ["r²SCAN single point with electric field gradients, 2 runs (9 atoms, spin-polarised, 800 eV cutoff): 5.9 min (1,176 k-points) and 12 min (2,640 k-points) on 16 vCPUs (AMD EPYC).", "r²SCAN single point (9 atoms, 750 k-points, spin-polarised): 2.6 min on 16 vCPUs (AMD EPYC).", "Together these used 5.6 vCPU-hours."]}}